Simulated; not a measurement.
{"formula": "Ti2NbC2", "space_group": "C2/c", "property": "surface energy and work function", "of": {"face": "(1 0 1)", "termination": "Ti2NbC2, with Ti2NbC2 at 1.55 Å beneath it as cut"}, "method": {"name": "r²SCAN on a slab", "program": "dft", "known_error": "In our r²SCAN tests, work functions were 0.2 eV too low on average and up to 0.7 (37 faces of 16 crystals), and five elements' mean surface energies within 21% of measurement; compounds' are untested."}, "notes": ["The surface stress is rough: in our test on one face of a metal, it went from 0.8 to 1.9 N/m with the mesh and the thickness.", "The cut breaks 24.8 Ti–Nb (2.96 to 3.17 Å), 17.4 Ti–Ti (2.96 to 3.17 Å), 14.9 Ti–C (2.11 to 2.19 Å), 5.0 Nb–C (2.12 Å) and 2.5 Nb–Nb (2.97 Å) bonds per nm², for the two new faces together.", "The slab is bare and stoichiometric. A learned potential (PET-OMat) chose its cut and starting positions, from which r²SCAN relaxed it. A reconstruction may have been missed, and no other thickness was tried."], "structure": {"cell": {"a": 5.342, "b": 9.266, "c": 5.353, "beta": 108.85}, "sites": [["Ti", "4e", 0, 0.0681, 0.25], ["Ti", "4e", 0, 0.7514, 0.25], ["Nb", "4e", 0, 0.4311, 0.25], ["C", "8f", 0.2462, 0.0863, 0.0016]], "relaxed_in": "r²SCAN", "starting_structure": "a calculated one from the Alexandria database", "slab": {"atoms": 70, "thickness_A": 10.9, "surface_cell": {"a": 8.7, "b": 9.27, "gamma": 90.0}}}, "values": {"surface_energy_J_per_m2": 3.33, "work_function_eV": 3.3, "tensile_surface_stress_averaged_over_directions_N_per_m": 1.8, "outer_atoms_move_out_from_slab_middle_A": {"C": -0.03, "Ti": -0.25, "Nb": 0.02}}, "ground_state": {"method": "r²SCAN", "program": "dft", "energy_above_hull_meV_per_atom": 62, "magnetic_order": "none"}, "run_times": {"this_property": ["The learned potential PET-OMat, first guess at the structure, which DFT may not use (10 atoms): 9 s on 4 vCPUs (Intel Xeon).", "The learned potential PET-OMat, screening and relaxations of candidate slabs, 3 runs (at most 112 atoms): from 32 s (1 face) to 3.1 min (17 faces) on 16 vCPUs, summing to 5.0 min.", "r²SCAN relaxation in a fixed cell (50 atoms, 24 k-points, cell with vacuum, 6 steps): 64 s on 16 vCPUs (Intel Xeon).", "r²SCAN single point (50 atoms, 54 k-points, cell with vacuum): 4 s on one H100 GPU.", "r²SCAN single point, 2 runs (10 atoms): 42 s (1,620 k-points) and 2.7 min (1,680 k-points) on 4 vCPUs (Intel Xeon).", "r²SCAN relaxation in a fixed cell, 2 runs (cell with vacuum, 6 steps): 64 s (50 atoms, 30 k-points) and 71 s (70 atoms, 20 k-points) on 16 vCPUs (AMD EPYC).", "r²SCAN single point, 3 runs: from 50 s (10 atoms, 1,764 k-points) to 76 s (70 atoms, 42 k-points, cell with vacuum) on 16 vCPUs (AMD EPYC), summing to 3.1 min.", "Together these used 3.3 vCPU-hours and 4 s of an H100.", "These runs were for 3 cuts of its faces together."]}}